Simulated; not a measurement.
{"formula": "SrSb2O6", "space_group": "P-31m", "property": "large polarons", "method": {"name": "r²SCAN, by Fröhlich's model and Feynman's solution of it, from the band masses, the Born charges and the vibrations at Γ", "program": "dft", "known_error": "In our tests on six simple semiconductors and halides, the electrons' coupling lay within 20% of the value that follows from measurements in five (listed by Devreese, arXiv:cond-mat/0004497) and was half of it in CuCl (whose measured phonon we took from memory), and holes, edges of d or f bands and compounds of Pb, Bi or Po weren't tested."}, "notes": ["Spin–orbit coupling is left out. Where the edge is made of the p, d or f levels of Sb, it can change a mass severalfold, and the other values change with the mass.", "Masses are in electron masses, at the polar phonons' energy from each band edge, and α is the Fröhlich coupling. The model leaves out short-range forces, which can trap a carrier whatever its α.", "Here k is in the reciprocal vectors of the cell that is given.", "The remaining notes are on the crystal's structure and ground state.", "The gap in r²SCAN is typically 20 to 30% too narrow, by our tests."], "caution": "Some of these results are doubtful; see the notes after them.", "values": {"electron_frohlich_coupling": 2.04, "electron_polaron_binding_meV": 119, "electron_polaron_mass_m_e": 0.62, "hole_frohlich_coupling": 6.62, "hole_polaron_binding_meV": null, "hole_polaron_mass_m_e": null, "mean_longitudinal_polar_phonon_meV": 57}, "structure": {"cell": {"a": 5.291, "c": 5.397}, "sites": [["Sr", "1a", 0, 0, 0], ["Sb", "2d", "1/3", "2/3", 0.5], ["O", "6k", 0.3771, 0, 0.295]], "relaxed_in": "r²SCAN", "starting_structure": "a measured one from the Crystallography Open Database"}, "ground_state": {"method": "r²SCAN", "program": "dft", "energy_above_hull_meV_per_atom": 0, "magnetic_order": "none"}, "notes_on_the_results": {"notes": ["ε∞ is 3.24 and ε₀ is 8.70, and 1/ε∞ − 1/ε₀, as a mean over directions, is 0.194. The longitudinal polar modes that screen most lie between 20 and 86 meV. One mean stands for them only roughly.", "Electrons, at Γ: the conductivity mass is 0.42, and α uses ⟨√m⟩² = 0.42. Summed over the polar modes, α is 2.04, and with a mean phonon of 57 meV the length √(ħ/2mω) is 12.6 Å. The polaron is bound by 119 meV, and its mass is 0.62.", "Holes, at a point near k = (0.34, 0.32, 0.23): the conductivity mass is 4.2, and α uses ⟨√m⟩² = 4.6. Summed over the polar modes, α is 6.62, and with a mean phonon of 58 meV the length √(ħ/2mω) is 3.8 Å. The polaron is bound by 438 meV, and its mass is 89. With the band's anisotropy, the coupling is taken to add to the polaron's mass as α = 7.48 would in a round band. By direction and band, the masses run from about 2.5 to 7.6 or more, so one mass stands for them only roughly. The polaron's binding and mass count as no value, since so strongly coupled a carrier may well trap itself and hop, which a large polaron's model doesn't describe."]}, "run_times": {"this_property": ["r²SCAN DFPT Γ-point phonons, permittivity and Born charges with their ground state (9 atoms, 81 k-points, 160-point k-mesh for the field's response in a reduced basis): 85 s on 16 vCPUs (AMD EPYC).", "r²SCAN single point with band energies (9 atoms, 81 k-points, bands at 56 k-points): 7 s on 4 vCPUs (AMD EPYC).", "r²SCAN single point with band energies (9 atoms, 81 k-points, bands at 197 k-points): 6 s on 16 vCPUs (AMD EPYC).", "Together these used 25 vCPU-minutes."]}}